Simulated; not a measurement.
{"formula": "RbCdMoF6", "space_group": "Imma", "property": "band gap", "method": {"name": "HSE06, without phonons or spin–orbit coupling", "program": "dft", "known_error": "In our one test on a magnet of a 4d or 5d metal HSE06's gap was about 2 eV wider than the measured one, and in 44 magnetic insulators of 3d metals it missed by 0.7 eV on average."}, "notes": ["Excitations within a partly filled d shell can absorb light far below this gap.", "An atomic sphere holds only a third to three quarters of a 4d or 5d ion's spin.", "Coordinates of k are in the reciprocal axes of the conventional cell.", "The remaining notes are on the crystal's structure and ground state.", "The gap in r²SCAN+U may be too narrow, but a U on Mo or W can also open a gap in a crystal that is really a metal.", "r²SCAN+U can choose the wrong magnetic order, or give one to a crystal that really has none."], "values": {"band_gap_eV": 3.18, "gap_type": "indirect, but nearly direct", "valence_top_at": "zone-boundary point k = (0, 0.5, 0.5)", "conduction_bottom_at": "Γ", "least_direct_gap_eV": 3.19, "least_direct_gap_at": "Γ", "sizes_of_the_largest_moments_within_atomic_spheres_μB": {"Mo": 1.73}}, "structure": {"cell": {"a": 7.673, "b": 7.804, "c": 11.229}, "sites": [["Rb", "4e", 0, 0.25, 0.5905], ["Cd", "4c", 0.25, 0.25, 0.25], ["Mo", "4a", 0, 0, 0], ["F", "4e", 0, 0.25, 0.3396], ["F", "4e", 0, 0.25, 0.938], ["F", "16j", 0.1977, 0.0375, 0.1203]], "relaxed_in": "r²SCAN+U (U = 2.7 eV on Mo)", "starting_structure": "a calculated one from the Alexandria database"}, "ground_state": {"method": "r²SCAN+U", "program": "dft", "energy_above_hull_meV_per_atom": 44, "band_gap_eV": 3.12, "magnetic_order": "antiferromagnetic"}, "run_times": {"this_property": ["HSE06 single point with band energies (18 atoms, 16 k-points, bands at 2 k-points, spin-polarised): 17 s on 16 vCPUs (AMD EPYC).", "PBEsol+U single point (18 atoms, 2×2×2 k-mesh, spin-polarised): 10 s on 4 vCPUs (Intel Xeon).", "HSE06 single point (18 atoms, 16 k-points, spin-polarised): 17 s on 16 vCPUs (Intel Xeon).", "Together these used 9.7 vCPU-minutes."]}}